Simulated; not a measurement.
{"formula": "Y2Fe3Rh2B4", "space_group": "Fmmm", "property": "plasma frequency and Fermi velocity", "method": {"name": "r²SCAN", "program": "The DFT code and BoltzTraP2 26.3.1", "known_error": "In our tests on 28 metals, its plasma frequencies missed the measured ones by 13% in the median and were mostly too high, most of all in the magnets Fe and FeSn, at 1.7 and 2.6 times the measured."}, "notes": ["BoltzTraP2 interpolated the bands from 2376 irreducible k-points. The sums over the Fermi surface are at 300 K, without spin–orbit coupling. The plasma frequency is Drude's, unscreened. All electrons are taken to have one mean free path λ, which isn't calculated. Correlations that make electrons heavier are left out.", "These are the figures of the magnetic order that is given, and can change much with that order.", "The remaining notes are on the crystal's structure and ground state.", "r²SCAN puts the magnetic metals Cr, Fe and Co too low in energy beside many of their compounds, so one that has been made can seem unstable, most of all where that element is among its competing phases.", "r²SCAN can give a metal moments that are too large, or that the real one lacks, and can choose the wrong order."], "caution": "Some of these results are doubtful; see the notes after them.", "values": {"plasma_frequency_eV": 1.23, "rms_fermi_velocity_1e5_m_per_s": 2.29, "resistivity_times_mean_free_path_1e-16_ohm_m2": 79.5, "lowest_plasma_frequency_eV": 1.1, "highest_plasma_frequency_eV": 1.32, "resistivity_times_mean_free_path_along_best_axis_1e-16_ohm_m2": 73.5, "resistivity_times_mean_free_path_along_worst_axis_1e-16_ohm_m2": 93.8}, "structure": {"cell": {"a": 5.312, "b": 9.163, "c": 11.084}, "sites": [["Y", "8i", 0, 0, 0.3531], ["Fe", "4a", 0, 0, 0], ["Fe", "8f", 0.25, 0.25, 0.25], ["Rh", "8e", 0.25, 0.25, 0], ["B", "16m", 0, 0.1576, 0.1405]], "relaxed_in": "r²SCAN", "starting_structure": "a calculated one from the Open Quantum Materials Database"}, "ground_state": {"method": "r²SCAN", "program": "dft", "energy_above_hull_meV_per_atom": 95, "magnetic_order": "antiferromagnetic"}, "notes_on_the_results": {"notes": ["The plasma frequency is 1.32 eV along b, 1.26 along a and 1.10 along c, with a root mean square of 1.23. On their own k-mesh, these sums have 0.14 states per eV and atom at the Fermi level.", "The resistivity times λ is 73.5 × 10⁻¹⁶ Ω m² along a, 74.1 along b and 93.8 along c, with a harmonic mean of 79.5.", "In this method it has few carriers, whose number rests on a slight overlap of the bands, so these figures are only rough."]}, "run_times": {"this_property": ["r²SCAN single point with band energies, 16 runs (22 atoms, 360 k-points, spin-polarised): from 53 s (bands at 154 k-points) to 4.1 min (bands at 312 k-points) on 16 vCPUs, summing to 28 min.", "BoltzTraP2, band interpolation and Boltzmann transport, 5 runs (22 atoms, 22 bands): from 5 s (60 irreducible k-points) to 45 s (2,376 irreducible k-points) on 4 vCPUs (AMD EPYC), summing to 73 s.", "Together these used 7.4 vCPU-hours."]}}